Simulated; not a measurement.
{"formula": "Li2FeV(PO4)2F2", "space_group": "P-1", "property": "refractive index and optical absorption", "method": {"name": "r²SCAN+U by independent particles, moved to HSE06's gap, without excitons, local fields, phonons or spin–orbit coupling", "program": "dft", "known_error": "We have no test on magnets, and in our tests on 54 other crystals with direct gaps over 1.2 eV, it missed the refractive index measured below the gap by 3% on average."}, "notes": ["In a magnet one shift for all transitions is crude, and those within an ion's own shell, which colour many such crystals, are missing.", "The onsets share the error of HSE06's gap. In our tests on 44 magnetic insulators of 3d metals, HSE06 missed the measured gap, mostly an edge of absorption, by 0.7 eV on average, and was usually too wide.", "The remaining notes are on the crystal's structure and ground state.", "In our tests on oxides, the gap in r²SCAN with a U missed measured ones by 0.5 eV on average, and was about as often too wide as too narrow.", "r²SCAN+U can choose the wrong magnetic order, or give one to a crystal that really has none."], "caution": "Some of these results are doubtful; see the notes after them.", "values": {"refractive_index_at_long_wavelengths": 1.73, "electronic_permittivity": 3.0, "refractive_index_at_589_nm": 1.78, "refractive_index_at_589_nm_by_polarisation": {"at 19° from c": 1.72, "at 9° from b": 1.8, "at 34° from a": 1.81}, "birefringence_at_long_wavelengths": 0.085, "birefringence_at_589_nm": 0.095, "abbe_number": 15, "onset_of_direct_absorption_at_1_per_μm_eV": 2.81, "onset_above_band_gap_eV": 0.04, "onset_of_direct_absorption_at_10_per_μm_eV": 4.02, "direct_absorption_at_589_nm_per_μm": 0, "efficiency_of_an_ideal_solar_cell_0.5_μm_thick_by_direct_absorption_percent": 4.6}, "structure": {"cell": {"a": 5.145, "b": 5.311, "c": 7.283, "alpha": 106.95, "beta": 108.61, "gamma": 98.01}, "sites": [["Li", "2i", 0.2695, 0.6182, 0.6856], ["Fe", "1a", 0, 0, 0], ["V", "1b", 0, 0, 0.5], ["P", "2i", 0.3219, 0.6405, 0.2638], ["O", "2i", 0.1234, 0.6628, 0.3879], ["O", "2i", 0.2479, 0.7847, 0.1095], ["O", "2i", 0.3128, 0.3406, 0.1606], ["O", "2i", 0.3688, 0.2397, 0.5778], ["F", "2i", 0.1334, 0.9299, 0.7655]], "relaxed_in": "r²SCAN+U (U = 2.5 eV on Fe and 1 eV on V)", "starting_structure": "a calculated one from the Alexandria database"}, "ground_state": {"method": "r²SCAN+U", "program": "dft", "energy_above_hull_meV_per_atom": 0, "magnetic_order": "antiferromagnetic"}, "notes_on_the_results": {"notes": ["Every transition is moved up by 1.27 eV, which makes the least direct gap 2.81 eV, as in HSE06. The band gap in HSE06 is 2.77 eV, and without phonons nothing is absorbed between the two.", "The transition across r²SCAN+U's least direct gap is weak: its Kane energy 2|p|²/m is 0.01 eV, as a mean over polarisations. No transition at that point up to 3.0 eV higher has a mean Kane energy of 1 eV.", "Some polarisation reaches 1 per μm at 2.81 eV, but from 3.24 to 3.65 eV none does, and only at 4.43 eV do they all. The first polarisation lies at 23° from c and the last at 19° from c, 25° apart. In between, the strongest absorption falls back to 0.00 per μm, at 3.87 eV.", "Up to 10 eV, the mean ε₂, smoothed by 0.1 eV, has 7 peaks, of which the lowest in energy and the most prominent are 0.50 at 2.9 eV, 1.9 at 4.7 eV, 1.4 at 6.1 eV and 1.4 at 8.4 eV.", "Sunlight (AM1.5G) offers 3.3 mA/cm² above the band gap of 2.77 eV, of which a film 500 nm thick on a mirror, with no reflection at its front, absorbs 2.0. With only the radiative loss of a perfect absorber with that gap, a film's efficiency would be 4.6%.", "A weaker band lies below the main absorption, and the onset at 1 per μm may be either's."]}, "run_times": {"this_property": ["HSE06 single point with band energies (32 atoms, 24 k-points, bands at 5 k-points, spin-polarised): 67 s on 16 vCPUs (AMD EPYC).", "r²SCAN+U single point with independent-particle optics (32 atoms, 135 k-points, 209 bands, k·p interpolation between the k-points, spin-polarised): 2.3 min on 16 vCPUs (AMD EPYC).", "r²SCAN+U single point with independent-particle optics (32 atoms, 135 k-points, 1 k-point for the optics, 63 empty bands, spin-polarised): 2.1 min on 16 vCPUs (AMD EPYC).", "Together these used 88 vCPU-minutes."]}}